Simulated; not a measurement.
{"material": "amorphous SiO₂/largely crystalline HfO₂ with an oxide layer of 75% Ge and 25% Ce", "family": "dipole layers between amorphous silica and largely crystalline hafnia", "design": {"dopant": "Ge", "codopant": "Ce", "share": 25}, "added_cations_1e14_per_cm2": {"Ce": 1.81, "Ge": 5.44}, "method": "Learned potentials made this structure. NEP89 quenched the two films, and PET-MAD relaxed them, and then, with every mass set to 25 u, melted the middle of the stack at 5000 K, held it at 3200 K for 4.5 ps, cooled it to 1400 K in 9 ps and then to 100 K, and relaxed it. r²SCAN at 500 eV (PAW, Γ point, dipole correction) then relaxed it for up to 12 steps, towards 0.12 eV/Å. Atoms tagged 0 stayed where the potentials put them, and those tagged 2 moved as one body. The undoped stacks' and crystalline oxides' values were calculated beforehand in the DFT code, with the same PAW files. A threshold shift is the vacuum step of a blank, which is the same stack with a layer of HfO₂, less this stack's.", "check_against_measurements": "This method missed its check: for six elements, differences between mean shifts were 0.32 V off, where 0.25 was allowed and predicting no change gives 0.44. That supports a large change's direction, and not its size. The other quantities are unchecked. No measured shift was compared for Ce. No measured shift was compared for Ge.", "limits": "There is no silicon channel, gate metal or fixed charge, and the layer was put at the interface by hand. The potentials have no explicit long-range electrostatics. PET-MAD's energies favour large dipoles more than r²SCAN's do, so it probably exaggerates differences between layers. The slab's free faces can set its gap. The melt's height is fixed by an assumed volume for each oxide, which the added thickness mostly repeats.", "note": "This is one small glass. Its step scatters from glass to glass by 0.6 to 1.2 V, depending on the layer, so only the mean of many is a prediction. A state's shares are as the DFT code divides it among the atoms, and another division would give other shares.", "zero_of_the_shifts": "The blank only adds HfO₂ to HfO₂, which should shift nothing, yet its vacuum step lies 0.26 ± 0.05 V from that of the stack with no layer, for an unknown cause. So the zero of these shifts is unsure by about that much, and those from the blank were mostly more negative than the measured ones.", "threshold_shift_of_all_cells_V": {"mean": -0.281, "standard_error": 0.07, "cells": 121, "mean_from_the_stack_with_no_layer": -0.006}, "r2SCAN": {"vacuum_step_hafnia_less_silica_eV": -1.325, "slab_gap_eV": 1.774, "highest_filled_state_shares": {"O": 0.97, "Si": 0.0, "Hf": 0.02, "Ce": 0.0, "Ge": 0.02}, "lowest_empty_state_shares": {"O": 0.03, "Si": 0.0, "Hf": 0.0, "Ce": 0.96, "Ge": 0.0}, "threshold_shift_V": -0.53, "largest_force_left_eV_per_angstrom": 0.062, "dopants": {"Ce": {"effective_coordination_number": 4.36, "oxygen_bond_angstrom": 2.198, "share_of_its_oxygens_on_Si": 0.67, "share_of_its_oxygens_on_Hf": 0.11}, "Ge": {"effective_coordination_number": 4.35, "oxygen_bond_angstrom": 1.798, "share_of_its_oxygens_on_Si": 0.14, "share_of_its_oxygens_on_Hf": 0.68}}, "Si_O_Si_bridges": 42, "oxygens_on_one_Si": 12, "O_O_bonds": 0}, "structure_from_the_learned_potentials": {"cell_angstrom": [10.5, 10.5, 29.0], "elements": "O O O O O O O O O O Si O O Si O Si O Si Si Si O O Si O Si Si O O O O O O O O O Si Si Si Si O O O O Si Si Si Si O O O O O O Si O Si Si Si O Si Si O O O Si O O O O O O O Hf O O Hf O O O Hf Hf O Hf O Hf Hf Hf Hf O Hf O O Hf O O O Hf Hf Hf O O O O O O O O O O O O Hf Hf O Hf Hf O O O Hf O O Hf O O O O O Hf O O O O O O Hf O O Hf O O O O Hf O Ce O Ge O Ge O Ge O Ce O O O Ge Ge O O O Ge O O O O O", "tags": "000000101001100110010111001110000001011111110011010100101011101010111111111211222211112211212122112222211112221211221211111121212122122122112222111111111111111111111111", "positions_angstrom": [[5.554, 1.892, 6.129], [6.562, 4.452, 5.621], [10.26, 9.547, 7.566], [0.335, 1.472, 8.685], [4.855, 10.169, 7.493], [3.696, 0.195, 5.153], [8.973, 5.332, 12.323], [0.95, 10.071, 5.24], [9.138, 10.468, 12.667], [6.982, 8.707, 7.594], [5.445, 3.518, 6.423], [1.811, 8.467, 12.079], [6.483, 0.943, 11.45], [2.313, 3.588, 6.057], [0.058, 5.784, 7.832], [4.303, 6.391, 9.428], [2.214, 6.297, 14.938], [0.138, 5.9, 6.217], [1.889, 1.726, 8.289], [5.051, 6.225, 12.35], [4.656, 7.613, 8.398], [2.858, 5.813, 8.84], [0.827, 5.836, 14.141], [7.828, 4.285, 10.059], [2.177, 0.62, 5.613], [10.296, 10.442, 8.895], [1.048, 1.71, 15.277], [1.134, 2.003, 11.702], [7.322, 3.244, 12.41], [8.821, 9.131, 5.536], [3.919, 3.954, 5.965], [5.776, 3.847, 8.013], [0.394, 7.495, 5.868], [2.238, 0.575, 7.221], [6.264, 9.827, 5.353], [5.913, 9.922, 11.333], [7.304, 8.705, 5.981], [6.526, 1.883, 12.766], [1.217, 5.624, 9.113], [1.027, 6.14, 12.561], [9.046, 10.124, 9.926], [5.715, 5.605, 9.525], [4.14, 6.653, 11.05], [1.919, 3.036, 10.759], [7.601, 5.665, 6.063], [6.919, 4.729, 8.817], [7.711, 4.627, 11.681], [4.996, 7.418, 13.423], [7.612, 5.646, 7.686], [3.162, 3.628, 11.604], [9.173, 5.46, 5.616], [7.242, 8.97, 11.55], [2.057, 3.175, 7.604], [10.387, 9.056, 6.024], [1.072, 9.936, 9.864], [5.102, 0.3, 6.009], [3.908, 3.492, 13.04], [5.566, 8.991, 8.359], [1.117, 4.196, 9.937], [8.805, 9.467, 11.446], [1.535, 3.204, 15.065], [7.103, 7.134, 5.526], [7.655, 10.388, 16.232], [1.957, 2.213, 5.19], [0.7, 7.391, 11.588], [1.336, 4.87, 5.707], [5.564, 9.633, 9.797], [9.673, 8.055, 11.738], [7.09, 1.035, 14.053], [0.794, 6.851, 10.07], [2.678, 1.928, 9.699], [4.989, 2.309, 13.073], [4.856, 2.98, 18.05], [5.676, 0.024, 18.124], [8.362, 7.139, 20.15], [1.331, 7.28, 22.315], [10.109, 6.939, 18.234], [1.811, 3.907, 16.513], [8.331, 5.914, 23.791], [10.081, 4.615, 23.42], [4.833, 2.031, 22.318], [4.833, 5.911, 23.787], [10.075, 5.579, 19.717], [8.585, 1.87, 20.028], [1.46, 3.101, 18.445], [8.379, 8.161, 18.399], [6.579, 9.864, 23.417], [6.584, 4.618, 23.418], [7.245, 5.665, 14.896], [6.72, 0.689, 19.727], [6.58, 8.391, 22.025], [1.355, 4.526, 19.95], [1.33, 2.029, 22.319], [1.351, 7.079, 20.202], [1.33, 8.72, 23.84], [8.329, 0.662, 23.794], [3.335, 5.644, 16.508], [10.104, 0.369, 19.571], [10.079, 9.865, 23.418], [3.082, 3.14, 22.033], [10.081, 3.141, 22.032], [8.328, 8.72, 23.837], [4.834, 3.471, 23.844], [1.688, 9.566, 16.682], [1.302, 9.76, 19.814], [4.679, 6.884, 20.228], [5.203, 4.639, 16.639], [4.828, 0.662, 23.79], [10.081, 8.391, 22.028], [3.081, 8.392, 22.028], [3.476, 9.155, 18.688], [8.33, 7.279, 22.312], [2.962, 5.827, 19.755], [6.267, 8.162, 18.602], [4.83, 7.279, 22.313], [3.082, 4.615, 23.42], [1.332, 1.767, 20.136], [1.332, 5.91, 23.788], [4.92, 9.66, 15.979], [6.472, 6.065, 19.654], [8.154, 4.655, 19.849], [7.834, 8.578, 14.197], [1.275, 8.359, 18.308], [9.938, 10.103, 15.197], [8.332, 3.472, 23.844], [7.412, 6.262, 17.715], [10.078, 5.862, 21.832], [3.26, 4.335, 18.344], [8.331, 2.028, 22.32], [4.8, 1.523, 20.183], [1.33, 3.469, 23.847], [3.073, 0.613, 21.833], [5.313, 2.053, 16.293], [3.081, 5.864, 21.833], [10.077, 0.613, 21.834], [3.025, 0.452, 19.688], [4.83, 8.719, 23.841], [6.578, 0.613, 21.833], [8.33, 6.75, 13.691], [4.421, 7.316, 16.625], [1.328, 0.66, 23.792], [6.583, 5.863, 21.83], [6.584, 3.142, 22.03], [3.079, 9.866, 23.418], [7.945, 3.73, 16.943], [2.138, 0.049, 11.598], [9.968, 9.399, 18.076], [6.047, 0.513, 16.341], [3.1, 1.778, 18.192], [6.953, 5.088, 16.475], [10.043, 6.666, 14.648], [8.276, 3.324, 18.678], [5.508, 4.439, 19.348], [3.586, 8.753, 14.181], [6.775, 2.307, 18.565], [0.228, 1.322, 17.801], [2.511, 10.347, 13.793], [4.878, 8.751, 17.63], [8.371, 10.237, 14.392], [2.349, 6.631, 17.939], [8.222, 9.839, 19.687], [6.625, 5.872, 12.025], [0.549, 0.349, 16.273], [0.564, 4.234, 14.289], [4.546, 4.952, 13.209], [2.959, 3.236, 14.303], [10.022, 3.792, 18.527], [4.542, 9.782, 12.177]]}, "structure_after_r2SCAN": {"cell_angstrom": [10.5, 10.5, 29.0], "elements": "O O O O O O O O O O Si O O Si O Si O Si Si Si O O Si O Si Si O O O O O O O O O Si Si Si Si O O O O Si Si Si Si O O O O O O Si O Si Si Si O Si Si O O O Si O O O O O O O Hf O O Hf O O O Hf Hf O Hf O Hf Hf Hf Hf O Hf O O Hf O O O Hf Hf Hf O O O O O O O O O O O O Hf Hf O Hf Hf O O O Hf O O Hf O O O O O Hf O O O O O O Hf O O Hf O O O O Hf O Ce O Ge O Ge O Ge O Ce O O O Ge Ge O O O Ge O O O O O", "tags": "000000101001100110010111001110000001011111110011010100101011101010111111111211222211112211212122112222211112221211221211111121212122122122112222111111111111111111111111", "positions_angstrom": [[5.554, 1.892, 6.129], [6.562, 4.452, 5.621], [10.26, 9.547, 7.566], [0.335, 1.472, 8.685], [4.855, 10.169, 7.493], [3.696, 0.195, 5.153], [9.037, 5.463, 12.145], [0.95, 10.071, 5.24], [9.074, 10.665, 12.602], [6.982, 8.707, 7.594], [5.445, 3.518, 6.423], [1.923, 8.624, 12.025], [6.586, 0.999, 11.393], [2.313, 3.588, 6.057], [0.058, 5.784, 7.832], [4.307, 6.396, 9.417], [2.255, 6.551, 14.653], [0.138, 5.9, 6.217], [1.889, 1.726, 8.289], [5.114, 6.339, 12.293], [4.656, 7.613, 8.398], [2.871, 5.818, 8.826], [0.863, 6.06, 13.879], [7.824, 4.247, 10.035], [2.177, 0.62, 5.613], [10.296, 10.442, 8.895], [0.938, 1.986, 14.985], [1.168, 2.167, 11.697], [7.383, 3.334, 12.429], [8.821, 9.131, 5.536], [3.919, 3.954, 5.965], [5.776, 3.847, 8.013], [0.394, 7.495, 5.868], [2.238, 0.575, 7.221], [6.264, 9.827, 5.353], [5.979, 9.982, 11.311], [7.304, 8.705, 5.981], [6.529, 1.989, 12.671], [1.223, 5.718, 9.079], [1.083, 6.304, 12.304], [8.998, 10.236, 9.877], [5.711, 5.601, 9.516], [4.164, 6.741, 11.016], [1.912, 3.176, 10.706], [7.601, 5.665, 6.063], [6.919, 4.729, 8.817], [7.76, 4.695, 11.629], [5.086, 7.549, 13.338], [7.612, 5.646, 7.686], [3.197, 3.816, 11.444], [9.173, 5.46, 5.616], [7.299, 9.011, 11.558], [2.057, 3.175, 7.604], [10.387, 9.056, 6.024], [1.022, 9.942, 9.896], [5.102, 0.3, 6.009], [3.938, 3.635, 12.874], [5.566, 8.991, 8.359], [1.065, 4.306, 9.907], [8.824, 9.624, 11.399], [1.534, 3.439, 14.807], [7.103, 7.134, 5.526], [7.757, 10.644, 16.132], [1.957, 2.213, 5.19], [0.8, 7.619, 11.421], [1.336, 4.87, 5.707], [5.623, 9.638, 9.793], [9.761, 8.259, 11.667], [6.981, 1.127, 14.022], [0.855, 7.062, 9.905], [2.664, 1.992, 9.695], [4.98, 2.416, 12.827], [4.896, 3.306, 17.745], [5.685, 0.445, 17.787], [8.413, 7.548, 19.793], [1.38, 7.679, 21.975], [10.16, 7.304, 17.893], [1.828, 4.201, 16.216], [8.38, 6.314, 23.451], [10.13, 5.014, 23.08], [4.882, 2.43, 21.978], [4.882, 6.311, 23.447], [10.118, 5.971, 19.384], [8.643, 2.253, 19.703], [1.502, 3.471, 18.157], [8.428, 8.563, 18.007], [6.628, 10.263, 23.077], [6.633, 5.018, 23.078], [7.31, 5.868, 14.578], [6.757, 1.059, 19.378], [6.628, 8.79, 21.685], [1.41, 4.924, 19.634], [1.379, 2.428, 21.979], [1.421, 7.461, 19.876], [1.379, 9.119, 23.5], [8.378, 1.061, 23.454], [3.38, 5.957, 16.226], [10.157, 0.728, 19.273], [10.128, 10.265, 23.078], [3.131, 3.54, 21.693], [10.13, 3.54, 21.692], [8.377, 9.12, 23.497], [4.883, 3.871, 23.504], [1.817, 9.904, 16.429], [1.365, 10.142, 19.524], [4.73, 7.3, 19.898], [5.251, 4.997, 16.338], [4.876, 1.061, 23.45], [10.13, 8.79, 21.688], [3.13, 8.792, 21.688], [3.544, 9.515, 18.402], [8.379, 7.678, 21.972], [3.046, 6.178, 19.43], [6.316, 8.544, 18.24], [4.879, 7.679, 21.973], [3.131, 5.014, 23.08], [1.395, 2.149, 19.822], [1.381, 6.31, 23.448], [5.034, 10.01, 15.635], [6.52, 6.465, 19.315], [8.192, 5.054, 19.523], [7.88, 8.735, 14.189], [1.345, 8.702, 18.046], [10.043, 10.259, 15.021], [8.381, 3.871, 23.504], [7.446, 6.623, 17.369], [10.127, 6.262, 21.492], [3.301, 4.673, 18.02], [8.38, 2.428, 21.98], [4.836, 1.929, 19.847], [1.379, 3.868, 23.507], [3.122, 1.013, 21.493], [5.435, 2.435, 15.986], [3.13, 6.263, 21.493], [10.126, 1.012, 21.494], [3.079, 0.821, 19.358], [4.879, 9.119, 23.501], [6.627, 1.013, 21.493], [8.37, 6.986, 13.403], [4.366, 7.729, 16.28], [1.377, 1.06, 23.452], [6.632, 6.263, 21.49], [6.633, 3.541, 21.69], [3.128, 10.266, 23.078], [8.031, 4.067, 16.645], [2.201, 0.23, 11.555], [10.069, 9.756, 17.796], [6.16, 0.88, 15.948], [3.138, 2.128, 17.856], [7.007, 5.396, 16.179], [10.082, 6.895, 14.372], [8.336, 3.696, 18.384], [5.51, 4.865, 19.011], [3.625, 8.915, 14.069], [6.806, 2.719, 18.299], [0.289, 1.666, 17.518], [2.557, 10.578, 13.646], [4.927, 9.16, 17.304], [8.433, 10.373, 14.342], [2.401, 6.964, 17.638], [8.261, 10.23, 19.316], [6.67, 5.956, 11.908], [0.622, 0.631, 16.039], [0.606, 4.465, 14.0], [4.607, 5.06, 13.141], [2.975, 3.327, 14.1], [10.076, 4.165, 18.237], [4.619, 9.913, 12.161]]}, "run_times": ["melt and quench of 2 cells with the learned potential PET-MAD, 64 runs (168 atoms): 2,099 to 6,248 s each on 4 vCPUs (AMD EPYC, Intel Xeon).", "r²SCAN relaxation, 127 runs (168 atoms): 336 to 10,335 s each on 16 vCPUs (AMD EPYC, Intel Xeon).", "HSE06 single point, 4 runs (168 atoms): 605 to 1,280 s each on 16 vCPUs (AMD EPYC, Intel Xeon)."]}